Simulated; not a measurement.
{"formula": "Na2Hf(OH)6", "space_group": "R-3", "property": "one free layer's structure and bands, and the energy to peel it off the crystal", "method": {"name": "r²SCAN+rVV10, with HSE06 for the gap that is marked so", "program": "dft", "known_error": "In our tests its exfoliation energies lay within the wide scatter of measurements for three crystals and 35% under the one measurement for a fourth, the gaps of 11 monolayers were on average a fifth narrower than tunnelling spectra give on a substrate (which itself narrows them), and the ionisation energies of three dichalcogenides were within 0.15 eV of the usual values on a substrate, so that with the narrow gaps their affinities came out 0.4 to 0.6 eV too large, while wide-gap BN's ionisation energy was 1.5 eV too small. Those tests were all without HSE06."}, "notes": ["The layer's other figures leave out spin–orbit coupling.", "The shortest contact between the crystal's layers is H–H.", "The layer was relaxed with about 14 Å of vacuum between its images, keeping its symmetry, and wasn't tested for distortions or unstable vibrations. Its cell is converged to about 0.3% by its stress, with any steps made between relaxations in fixed cells.", "The space group and the ground state are the bulk crystal's, as are the sizes of the errors in the later notes, though their warnings about the method hold for the layer too.", "The remaining notes are on the crystal's structure and ground state.", "The gap in r²SCAN+rVV10 is typically 20 to 30% too narrow, by our tests."], "caution": "Some of these results are doubtful; see the notes after them.", "structure": {"free_layer": {"layer_group_in_its_standard_setting": "p-3", "cell": {"a": 5.873, "b": 5.873, "gamma": 120.0}, "columns": ["element", "x", "y", "height_Å"], "atoms": [["Na", 0.6667, 0.3333, -0.382], ["Na", 0.3333, 0.6667, 0.382], ["Hf", 0.0, 0.0, 0.0], ["O", 0.0327, 0.3124, -1.139], ["O", 0.2797, 0.9673, -1.139], ["O", 0.6875, 0.7203, -1.139], ["O", 0.3124, 0.2797, 1.139], ["O", 0.7203, 0.0327, 1.139], ["O", 0.9673, 0.6875, 1.139], ["H", 0.1439, 0.3575, -1.911], ["H", 0.2136, 0.8561, -1.911], ["H", 0.6425, 0.7864, -1.911], ["H", 0.3575, 0.2136, 1.911], ["H", 0.7864, 0.1439, 1.911], ["H", 0.8561, 0.6425, 1.911]], "relaxed_in": "r²SCAN+rVV10"}, "bulk_crystal": {"cell": {"a": 5.913, "c": 14.005}, "sites": [["Na", "6c", 0, 0, 0.332], ["Hf", "3a", 0, 0, 0], ["O", "18f", 0.0037, 0.2966, 0.0819], ["H", "18f", -0.0266, 0.7034, 0.8499]], "relaxed_in": "r²SCAN+rVV10", "starting_structure": "a measured one from the Crystallography Open Database"}}, "values": {"exfoliation_energy_meV_per_Å2": 32.3, "exfoliation_energy_meV_per_atom": 65, "exfoliation_energy_from_a_better_stacking_meV_per_Å2": 35.6, "layer_band_gap_eV": 4.94, "layer_gap_is_direct": true, "layer_valence_top_at": "Γ", "layer_conduction_bottom_at": "Γ", "layer_band_gap_hse06_eV": 5.74, "layer_band_gap_with_spin_orbit_eV": 4.9, "layer_ionisation_energy_eV": 5.9, "layer_electron_affinity_eV": 0.96, "layer_magnetic_order": "none", "layer_thickness_between_outermost_nuclei_Å": 3.82, "layer_strain_when_freed_percent": -0.7, "layer_spacing_in_the_crystal_Å": 4.67, "shortest_contact_between_layers_Å": 2.07}, "ground_state": {"method": "r²SCAN+rVV10", "program": "dft", "energy_above_hull_meV_per_atom": 11, "magnetic_order": "none"}, "notes_on_the_results": {"notes": ["The layer changes its shape when it's freed, with atoms moving by up to 0.6 Å.", "In our tests on Mg(OH)₂ and LiOH, two hydroxides whose layers, like these, form no hydrogen bonds, r²SCAN+rVV10 gave about twice the RPA's exfoliation energy.", "By an estimate from runs of rigid layers, whose atoms were then relaxed, the crystal would gain 3.3 meV/Å² by sliding its layers to another stacking.", "Where the edges lie is less sure than the gap, since other valleys may come close.", "In HSE06, by the DFT code, at the same positions and without spin–orbit coupling, the layer's gap is 5.74 eV, direct or nearly so. The crystal's gap in HSE06 is 6.54 eV.", "In the DFT code's r²SCAN+rVV10, the layer's gap is 4.90 eV with spin–orbit coupling and 4.93 eV without.", "The lowest empty level lies so near the vacuum's that it may be a diffuse state, which spreads out from the layer's faces. Its depth, and so the gap and the affinity, can depend much on the functional."]}, "run_times": {"this_property": ["r²SCAN+rVV10 single point, 8 runs (15 atoms): from 7 s to 13 s (both of those: 96 k-points) on 4 vCPUs, summing to 79 s.", "r²SCAN+rVV10 relaxation in a fixed cell, 4 runs (15 atoms): from 7 s (96 k-points, 8 steps) to 10 s (16 k-points, cell with vacuum, 5 steps) on 16 vCPUs (AMD EPYC), summing to 37 s.", "r²SCAN+rVV10 single point with band energies, 2 runs (15 atoms, 16 k-points, bands at 20 k-points, cell with vacuum): 6 to 7 s each on 16 vCPUs (AMD EPYC).", "r²SCAN+rVV10 single point with band energies, 2 runs (15 atoms, 16 k-points, bands at 6 k-points, cell with vacuum): 11 to 12 s each on 4 vCPUs (AMD EPYC).", "HSE06 single point with band energies, 2 runs (15 atoms): 14 s (50 k-points, bands at 2 k-points) and 18 s (16 k-points, bands at 1 k-point, cell with vacuum) on 16 vCPUs (AMD EPYC).", "r²SCAN+rVV10+SOC single point with band energies (15 atoms, 12 k-points, bands at 7 k-points, cell with vacuum): 14 s on 16 vCPUs (AMD EPYC).", "Together these used 32 vCPU-minutes."]}}